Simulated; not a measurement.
{"formula": "GaHf4S8", "space_group": "F-43m", "property": "relaxed structure and formation energy", "method": {"name": "r²SCAN", "program": "dft", "known_error": "On compounds other than oxides and halides in our tests, it missed measured formation enthalpies by 0.06 eV per atom and volumes by 1.6% on average. Its competing phases and elements may have used any of our builds. Put on one zero, their energies agreed within 0.13 meV per atom in nine of ten, but about one magnetic run in fifty ended in another state."}, "notes": ["A learned potential took the relaxation's first steps, and DFT finished it. No distortion of lower symmetry was looked for, except any that an order of spins or orbitals brings, so the crystal may be unstable against one.", "The values with spin–orbit coupling rest on a further run, with no atom moved. All the others leave it out.", "The hull is built from a list of measured and predicted phases of these elements, in the same method. Most of those were relaxed by a learned potential and then loosely by DFT, which in a few left the potential's cell as it was.", "In our tests the cohesive energies of 22 transition metals missed by 0.4 eV per atom on average, and a compound carries its elements' errors in proportion.", "The states at the Fermi level are averaged over about 0.1 eV.", "A label such as S1 counts that element's sites, in the structure's order."], "caution": "Some of these results are doubtful; see the notes after them.", "structure": {"cell": {"a": 10.405}, "sites": [["Ga", "4a", 0, 0, 0], ["Hf", "16e", 0.3803, 0.3803, 0.3803], ["S", "16e", 0.1309, 0.1309, 0.1309], ["S", "16e", 0.6228, 0.6228, 0.6228]], "relaxed_in": "r²SCAN", "before_relaxation": {"source": "a calculated one from the Alexandria database", "space_group": "F-43m", "cell": {"a": 10.453}, "sites": [["Ga", "4a", 0, 0, 0], ["Hf", "16e", 0.3806, 0.3806, 0.3806], ["S", "16e", 0.1317, 0.1317, 0.1317], ["S", "16e", 0.6227, 0.6227, 0.6227]]}}, "values": {"formation_energy_eV_per_atom": -1.581, "energy_above_hull_meV_per_atom": 85, "cohesive_energy_eV_per_atom": 5.57, "band_gap_eV": 0.0, "states_at_fermi_level_per_eV_per_atom": 0.41, "unenhanced_sommerfeld_coefficient_mJ_per_K2_per_mol_of_atoms": 0.96, "density_g_per_cm3": 6.13, "volume_Å3_per_atom": 21.66, "magnetic_order": "none", "formation_energy_with_spin_orbit_eV_per_atom": -1.577, "band_gap_with_spin_orbit_eV": 0.0, "states_at_fermi_level_with_spin_orbit_per_eV_per_atom": 0.41, "dimensions_of_bonding": 3, "is_polar": false, "nearest_neighbours_Å": {"Ga–S": 2.36, "Hf–S": 2.52}, "neighbours": {"Ga": "4 S at 2.36 Å [GaS₄ tetrahedron]", "Hf": "6 S (3 at 2.52 and 3 at 2.60 Å) [HfS₆ octahedron, angles 85 to 92°]", "S1": "1 Ga at 2.36 Å and 3 Hf at 2.60 Å", "S2": "3 Hf at 2.52 Å"}, "shortest_distances_of_other_pairs_Å": {"Hf–Hf": 3.52}, "lowest_mixture_of_other_formulas": [{"formula": "HfS2", "space_group": "P-3m1", "share_of_atoms": 0.923, "formation_energy_eV_per_atom": -1.804, "structure_is_from": "the Materials Project"}, {"formula": "Ga", "share_of_atoms": 0.077}], "energy_above_that_mixture_meV_per_atom": 85}, "notes_on_the_results": {"notes": ["Through its 4 S, Ga shares corners with 12 Hf. Through its 6 S, Hf shares edges with 6 Hf, and corners with 3 Ga.", "The formation energy is relative to α-Ga, hcp Hf and orthorhombic S₈.", "Another structure of this formula, one from Alexandria in space group R-3m, lies 28 meV per atom below the crystal. That structure has a formation energy of −1.609 eV per atom and 24.5 Å³ per atom, and is listed with 13 atoms in its primitive cell. On its own mesh of k-points, that structure's gap is zero in r²SCAN.", "The relaxed crystal is itself among the listed phases, one built by analogy with a form of GaTi₄S₈.", "No lower state came from starting with parallel or opposed spins."]}, "run_times": {"relaxation_and_ground_state": ["The learned potential PET-MAD, first guess at the structure, which DFT may not use (13 atoms): 8 s on 4 vCPUs (AMD EPYC).", "r²SCAN single point, 8 runs (13 atoms): from 12 s (5×5×5 k-mesh, light settings) to 52 s (5×5×5 k-mesh, spin-polarised, light settings) on 4 vCPUs (Intel Xeon), summing to 3.2 min.", "r²SCAN single point, 3 runs (26 atoms, 64 k-points, spin-polarised, light settings): 10 to 33 s each on 16 vCPUs, summing to 65 s.", "r²SCAN relaxation (13 atoms, 5×5×5 k-mesh, 5 steps): 31 s on 4 vCPUs (Intel Xeon).", "r²SCAN single point with band energies (13 atoms, 6×6×6 k-mesh, bands at 47 k-points): 15 s on 16 vCPUs (Intel Xeon).", "r²SCAN single point with density of states (13 atoms, 4×4×4 k-mesh, 8×8×8 k-mesh for the density of states): 20 s on 4 vCPUs (Intel Xeon).", "r²SCAN+SOC single point with density of states (13 atoms, 4×4×4 k-mesh, 8×8×8 k-mesh for the density of states): 28 s on 16 vCPUs (Intel Xeon).", "Together these used 45 vCPU-minutes."]}}